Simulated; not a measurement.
{"formula": "Sc8CAs3S3", "space_group": "R-3m", "property": "optical response and colour of a metal", "method": {"name": "r²SCAN", "program": "dft", "known_error": "In our tests on 21 metals, its reflectance near 633 nm missed the measured one by 4 percentage points in the median, but by 19 to 28 in copper, TiN and AuAl₂, and in an earlier test by 38 in VN."}, "notes": ["The spectrum is that of independent particles, without local fields or spin–orbit coupling. The free electrons' damping isn't calculated, but taken as 0.1 eV. The transitions between bands are smeared by 0.1 eV, and their lifetimes, which would smooth peaks and dips, are left out.", "A reflectance is a flat surface's at normal incidence, and the colour is that of its mirror reflection in daylight. They and ε are means over polarisations. The film is free-standing and has that mean ε, and the sunlight is AM1.5G. The sphere is far smaller than the wavelength, and a value for a range is a mean over photon energy. The dip is the lowest clear local minimum from 390 to 750 nm, and its place is only rough.", "The lowest plasmon is taken as the first energy at which ε₁ rises through zero with an ε₂ under 2, or under 5 if that zero is sharp. The strongest peak of energy loss can lie far higher. Over 8 eV ε₁ often grazes zero, so the plasmon can be many eV wide, and another zero could have counted. Its energy hasn't been tested against measurement."], "values": {"unscreened_plasma_energy_of_free_electrons_eV": 2.95, "least_unscreened_plasma_energy_over_polarisations_eV": 2.73, "polarisation_of_plasmon_and_onset": "across c", "lowest_plasmon_eV": 17.86, "interband_onset_eV": null, "reflectance_percent": {"450 nm": 35, "550 nm": 30, "633 nm": 26, "650 nm": 25}, "permittivity_at_633_nm": {"ε1": 6.1, "ε2": 5.3}, "dip_in_reflectance": {"wavelength_nm": 700, "reflectance_percent": 22}, "interband_ε2": {"0.5 eV": 27, "0.75 eV": 11, "1 eV": 8.7, "1.25 eV": 7.0, "1.5 eV": 5.9, "2 eV": 5.4, "3 eV": 8.9, "5 eV": 6.5}, "colour_CIELAB": {"L*": 61, "a*": -3, "b*": -6, "C*": 7}, "sunlight_absorbed_by_an_opaque_piece_percent": 61, "daylight_through_a_10_nm_film_percent": 51, "width_of_hyperbolic_range_eV": 0.0, "absorption_of_a_small_sphere_in_water_um2_per_um3": {"400 to 700 nm": 12, "700 to 1350 nm": 14}, "mean_interband_ε2_from_800_to_2500_nm": 10}, "structure": {"cell": {"a": 7.421, "c": 18.419}, "sites": [["Sc", "6c", 0, 0, 0.2504], ["Sc", "18h", 0.1492, 0.8508, 0.0731], ["C", "3a", 0, 0, 0], ["As", "9d", 0.5, 0, 0.5], ["S", "9e", 0.5, 0, 0]], "relaxed_in": "r²SCAN", "starting_structure": "a calculated one from the Alexandria database"}, "ground_state": {"method": "r²SCAN", "program": "dft", "energy_above_hull_meV_per_atom": 70, "magnetic_order": "none"}, "notes_on_the_results": {"notes": ["The free electrons' plasma energy is 2.95 eV (3.1 across c and 2.7 along c). The plasmon is given for light polarised across c, where the crystal conducts best. That polarisation's ε₁ first rises through zero at 1.39 eV, but with an ε₂ of 6.4 that is too damped to count as a plasmon. The lowest zero that is sharp, or has little loss, is the plasmon at 17.86 eV.", "Up to 8 eV, the mean ε₂ of the transitions between bands has local peaks of 12 at 3.4 eV and 7.6 at 5.3 eV. For light polarised across c, the ε₂ of the transitions between bands is already over 1 at 0.3 eV, the lowest energy that is looked at, so no onset is given. A clear window, in which it stays under 1 just above the plasmon, is looked for only where the plasmon lies under 5 eV.", "At 633 nm, depending on the polarisation, it reflects 27% across c and 24% along c, a contrast of 3 points.", "Between 0.5 and 5 eV, a small sphere of it in water absorbs with its most prominent peak at 1.32 eV, where its cross-section for each volume is 18 μm² per μm³ and ε is −0.88 + 6.8i for the polarisation that absorbs most. By 5 eV that cross-section has risen further, to 44. The sphere's plasmon needs ε₁ near −3.5 and a small ε₂.", "From 6.70 eV to 6.87 eV, ε₁ is negative for one polarisation and positive for another, and that is the widest of several such stretches. But to count as hyperbolic it has to be larger in size than ε₂ in both, and no such range is 0.05 eV wide. Within that stretch it comes nearest at 6.76 eV, where ε is −0.70 + 5.8i across c and 0.20 + 5.7i along c."]}, "run_times": {"this_property": ["r²SCAN single point with independent-particle optics (15 atoms, 6×6×6 k-mesh, 204 bands, k·p interpolation between the k-points): 2.2 min on 4 vCPUs (Intel Xeon)."]}}